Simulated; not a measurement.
{"formula": "SrAg2GaAl", "space_group": "P4/nmm", "property": "orbital make-up of the electronic states", "method": {"name": "r²SCAN, with Löwdin's projections of the states", "program": "our DFT code", "known_error": "In our tests on 61 crystals, our DFT code and VASP agreed within 0.05 eV on a centre and 1 point on a share nine times in ten, but another choice of orbitals often changes a share by 10 to 60% of itself, and typically moves a centre by 0.1 eV, or by 0.3 for an early metal's d and 0.7 for a metal's p."}, "notes": ["Our DFT code projects the states on free atoms' orbitals, made orthogonal by Löwdin's method, and our own script averages over energy, so counts and shares are approximate.", "A shell's centre is the mean energy of the middle 80% of its filled states, over all its element's atoms, and its marks are the means around their 10% and 90% points. Its count includes its share of the bonds, so a formally empty shell has one too.", "Energies are from the Fermi level, and states are counted down to −12 eV, or −17 for Ga 4s, Ga 4p and Al 3p. A shell may have gaps between its marks, so its centre is a mean and needn't be a level. Weight in a distant band can pull a mark far out, and the centre too.", "Densities of states are of both spins, and are converged to about 5%, except beside narrow peaks and in dips. Those at the Fermi level are averaged over about 0.1 eV, so beside a steep edge they take in its tail.", "The rest of the states lies in shells that aren't named, such as most elements' outer s, or in no orbital, as between the atoms. Most metals' empty p shells aren't projected on, so their neighbours' counts and shares take in part of that weight.", "The empty d shell of Sr is projected on for the shares, and not for the counts.", "The d shell of Sr is wide enough to take in part of the neighbours' states, so its weight at the Fermi level can be too high."], "values": {"filled_shells": {"Ag 4d": {"electrons_per_atom": 9.8, "centre_eV": -5.37, "lower_mark_eV": -6.2, "upper_mark_eV": -4.6}, "Ga 4s": {"electrons_per_atom": 1.4, "centre_eV": -5.96, "lower_mark_eV": -8.5, "upper_mark_eV": -1.8}, "Ga 4p": {"electrons_per_atom": 2.4, "centre_eV": -2.45, "lower_mark_eV": -6.5, "upper_mark_eV": -0.3}, "Al 3p": {"electrons_per_atom": 2.7, "centre_eV": -2.23, "lower_mark_eV": -5.7, "upper_mark_eV": -0.3}}, "states_at_the_fermi_level_per_eV_per_atom": 0.49, "mean_states_per_eV_per_atom_in_ranges_from_the_fermi_level": {"−1.5 to 0 eV": 0.45, "−0.3 to 0 eV": 0.52, "0 to 0.3 eV": 0.43, "0 to 1.5 eV": 0.39}, "shares_at_the_fermi_level_percent": {"Al 3p": 31, "Sr 4d": 25, "Ga 4p": 24, "Ag 4d": 6, "Ga 4s": 2, "the rest": 12}, "states_at_the_fermi_level_per_eV_per_atom_of_its_element": {"Sr 4d": 0.61, "Ag 4d": 0.073, "Ga 4s": 0.06, "Ga 4p": 0.59, "Al 3p": 0.77}}, "structure": {"origin_choice": 2, "cell": {"a": 4.522, "c": 10.77}, "sites": [["Sr", "2c", 0.25, 0.25, 0.2544], ["Ag", "2a", 0.75, 0.25, 0], ["Ag", "2c", 0.25, 0.25, 0.634], ["Ga", "2b", 0.75, 0.25, 0.5], ["Al", "2c", 0.25, 0.25, 0.8776]], "relaxed_in": "r²SCAN", "starting_structure": "a calculated one from the Open Quantum Materials Database"}, "ground_state": {"method": "r²SCAN", "program": "our DFT code", "energy_above_hull_meV_per_atom": 84, "magnetic_order": "none"}, "notes_on_the_results": {"notes": ["Within 1.5 eV of the Fermi level the density of states, per eV and atom and averaged over about 0.1 eV, is highest (0.57) at −0.30 eV. Within 1.5 eV of the Fermi level it is lowest (0.31) at the upper end of that range."]}, "run_times": {"this_property": ["Our DFT code, r²SCAN single point with density of states, 2 runs (10 atoms, 256 k-points, 1,350-point k-mesh for the density of states): 26 to 28 s each on 16 vCPUs (Intel Xeon).", "Of these, the runs added for the analysis of the shells (methods run: r²SCAN) used 6.9 vCPU-minutes.", "Of these, the runs added for the analysis of the Fermi level (methods run: r²SCAN) used 7.5 vCPU-minutes.", "A calculation may also rest on runs that weren't added for it."]}}